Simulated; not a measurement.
{"formula": "La8Ni2C", "space_group": "C2/m", "property": "plasma frequency and Fermi velocity", "method": {"name": "r²SCAN", "program": "The DFT code and BoltzTraP2 26.3.1", "known_error": "In our tests on 28 metals, its plasma frequencies missed the measured ones by 13% in the median and were mostly too high, most of all in the magnets Fe and FeSn, at 1.7 and 2.6 times the measured."}, "notes": ["BoltzTraP2 interpolated the bands from 3597 irreducible k-points. The sums over the Fermi surface are at 300 K, without spin–orbit coupling. The plasma frequency is Drude's, unscreened. All electrons are taken to have one mean free path λ, which isn't calculated. Correlations that make electrons heavier are left out.", "These are the figures of the magnetic order that is given, and can change much with that order."], "caution": "The crystal's structure or ground state is in some doubt; see the notes after the results.", "structure": {"cell": {"a": 19.538, "b": 3.816, "c": 8.951, "beta": 92.44}, "sites": [["La", "4i", 0.1023, 0, 0.5361], ["La", "4i", 0.1342, 0, 0.9636], ["La", "4i", 0.2731, 0, 0.6742], ["La", "4i", 0.4831, 0, 0.8024], ["Ni", "4i", 0.3366, 0, 0.2791], ["C", "2a", 0, 0, 0]], "relaxed_in": "r²SCAN", "starting_structure": "a calculated one from the Alexandria database"}, "values": {"plasma_frequency_eV": 1.92, "rms_fermi_velocity_1e5_m_per_s": 2.05, "resistivity_times_mean_free_path_1e-16_ohm_m2": 29.9, "lowest_plasma_frequency_eV": 1.69, "highest_plasma_frequency_eV": 2.17, "resistivity_times_mean_free_path_along_best_axis_1e-16_ohm_m2": 23.9, "resistivity_times_mean_free_path_along_worst_axis_1e-16_ohm_m2": 37.1, "spin_polarisation_of_current_percent": 9}, "ground_state": {"method": "r²SCAN", "program": "dft", "energy_above_hull_meV_per_atom": 43, "magnetic_order": "ferromagnetic"}, "notes_on_the_results": {"notes": ["The plasma frequency is 2.17 eV along b, 1.86 at 9° from c and 1.69 at 9° from the normal to the bc plane, with a root mean square of 1.92.", "The resistivity times λ is 23.9 × 10⁻¹⁶ Ω m² along b, 31.7 at 11° from c and 37.1 at 11° from the normal to the bc plane, with a harmonic mean of 29.9.", "The mean plasma frequency is 1.42 eV for the majority spin and 1.29 eV for the minority spin, which add in squares. In these sums the two spins have 0.47 and 0.54 states per eV and atom, with root-mean-square velocities of 2.23 and 1.89 × 10⁵ m/s. With one relaxation time, the current's spin polarisation is 9%, in favour of the majority spin.", "The remaining notes are on the crystal's structure and ground state.", "DFT often gives a metal weak moments that the real one lacks, so this one's may not be real."]}, "run_times": {"this_property": ["r²SCAN single point with band energies, 15 runs (11 atoms, 270 k-points, spin-polarised): from 74 s (bands at 69 k-points) to 2.3 min (bands at 600 k-points) on 16 vCPUs, summing to 29 min.", "BoltzTraP2, band interpolation and Boltzmann transport, 4 runs (11 atoms): from 3 s (16 bands, 69 irreducible k-points) to 10 s (17 bands, 1,278 irreducible k-points) on 4 vCPUs (AMD EPYC), summing to 20 s.", "BoltzTraP2, band interpolation and Boltzmann transport (11 atoms, 17 bands, 3,597 irreducible k-points): 38 s on 32 vCPUs (AMD EPYC).", "Together these used 8.1 vCPU-hours."]}}